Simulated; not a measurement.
{"material": "amorphous SiO₂/largely crystalline HfO₂ with an oxide layer of 75% Ce and 25% Al", "family": "dipole layers between amorphous silica and largely crystalline hafnia", "design": {"dopant": "Al", "codopant": "Ce", "share": 75}, "added_cations_1e14_per_cm2": {"Al": 1.81, "Ce": 5.44}, "method": "Learned potentials made this structure. NEP89 quenched the two films, and PET-MAD relaxed them, and then, with every mass set to 25 u, melted the middle of the stack at 5000 K, held it at 3200 K for 4.5 ps, cooled it to 1400 K in 9 ps and then to 100 K, and relaxed it. r²SCAN at 500 eV (PAW, Γ point, dipole correction) then relaxed it for up to 12 steps, towards 0.12 eV/Å. Atoms tagged 0 stayed where the potentials put them, and those tagged 2 moved as one body. The undoped stacks' and crystalline oxides' values were calculated beforehand in the DFT code, with the same PAW files. A threshold shift is the vacuum step of a blank, which is the same stack with a layer of HfO₂, less this stack's.", "check_against_measurements": "This method missed its check: for six elements, differences between mean shifts were 0.32 V off, where 0.25 was allowed and predicting no change gives 0.44. That supports a large change's direction, and not its size. The other quantities are unchecked. Measured with Al alone, in other stacks: +40 mV for each 10¹⁴/cm² (Suarez-Segovia et al., IEEE Electron Device Letters), and +0.12 V for 0.56 nm of its oxide (Zheng et al., IEEE Transactions on Electron Devices, 2022). No measured shift was compared for Ce.", "limits": "There is no silicon channel, gate metal or fixed charge, and the layer was put at the interface by hand. The potentials have no explicit long-range electrostatics. PET-MAD's energies favour large dipoles more than r²SCAN's do, so it probably exaggerates differences between layers. The slab's free faces can set its gap. The melt's height is fixed by an assumed volume for each oxide, which the added thickness mostly repeats.", "note": "This is one small glass. Its step scatters from glass to glass by 0.6 to 1.2 V, depending on the layer, so only the mean of many is a prediction. A state's shares are as the DFT code divides it among the atoms, and another division would give other shares.", "zero_of_the_shifts": "The blank only adds HfO₂ to HfO₂, which should shift nothing, yet its vacuum step lies 0.26 ± 0.05 V from that of the stack with no layer, for an unknown cause. So the zero of these shifts is unsure by about that much, and those from the blank were mostly more negative than the measured ones.", "threshold_shift_of_all_cells_V": {"mean": -0.369, "standard_error": 0.062, "cells": 121, "mean_from_the_stack_with_no_layer": -0.102}, "r2SCAN": {"vacuum_step_hafnia_less_silica_eV": -1.366, "slab_gap_eV": 1.41, "highest_filled_state_shares": {"O": 0.91, "Si": 0.01, "Hf": 0.02, "Al": 0.0, "Ce": 0.06}, "lowest_empty_state_shares": {"O": 0.05, "Si": 0.0, "Hf": 0.0, "Al": 0.0, "Ce": 0.95}, "threshold_shift_V": -0.193, "largest_force_left_eV_per_angstrom": 0.583, "dopants": {"Al": {"effective_coordination_number": 4.58, "oxygen_bond_angstrom": 1.834, "share_of_its_oxygens_on_Si": 0.4, "share_of_its_oxygens_on_Hf": 0.8}, "Ce": {"effective_coordination_number": 5.54, "oxygen_bond_angstrom": 2.252, "share_of_its_oxygens_on_Si": 0.3, "share_of_its_oxygens_on_Hf": 0.67}}, "Si_O_Si_bridges": 42, "oxygens_on_one_Si": 12, "O_O_bonds": 0}, "structure_from_the_learned_potentials": {"cell_angstrom": [10.5, 10.5, 29.0], "elements": "O O Si O O O O Si Si O O Si O O O Si O O Si Si Si O O Si O O O Si O O Si Si O O O O O Si Si O O O Si Si O O Si O O Si O O O O O O O O O Si O Si Si O O O O Si Si O O Si O Hf O Hf O Hf Hf O O Hf Hf O O O O Hf O O O O O O O Hf O Hf O Hf O Hf O O Hf O O Hf O O O Hf O Hf O O O O O Hf O O O Hf O O O O Hf Hf O Hf Hf Hf O O O Hf O O O O O Hf O Al Ce O Ce Ce O O Ce Ce O O O O O Ce O O O O O Al O", "tags": "01110100010100111001001000001100110001001010111011101010000110101111011111221112112122221122211211111212211122222222111112111212122112122221122211111111111111111111111", "positions_angstrom": [[2.293, 9.936, 7.129], [7.688, 0.528, 10.036], [4.61, 7.115, 11.518], [3.855, 5.784, 10.874], [10.026, 10.475, 7.334], [1.017, 1.065, 14.233], [7.614, 9.796, 6.026], [3.198, 8.731, 6.535], [0.568, 2.601, 8.602], [3.428, 1.389, 12.43], [9.346, 1.275, 5.238], [2.56, 8.485, 12.754], [1.461, 1.271, 8.61], [9.196, 4.045, 5.369], [5.856, 2.578, 12.161], [6.576, 6.244, 9.664], [1.409, 5.602, 18.039], [6.15, 9.936, 8.181], [1.002, 10.329, 8.029], [10.27, 0.253, 14.845], [3.392, 6.002, 7.411], [3.493, 7.612, 7.688], [9.712, 5.024, 11.157], [0.441, 7.893, 5.735], [5.853, 1.203, 6.22], [0.282, 7.858, 7.376], [1.754, 5.787, 7.478], [6.083, 5.442, 6.677], [8.131, 6.522, 9.88], [5.069, 0.602, 10.526], [0.398, 6.431, 8.187], [9.341, 2.633, 6.158], [6.046, 4.77, 10.191], [3.968, 3.079, 10.443], [2.081, 8.043, 5.463], [0.166, 2.857, 7.06], [4.703, 9.292, 6.053], [4.388, 4.54, 9.954], [6.062, 10.117, 6.565], [10.09, 9.16, 5.153], [2.36, 6.979, 13.43], [6.029, 2.026, 8.68], [2.291, 5.287, 13.406], [9.2, 10.286, 5.929], [0.813, 9.386, 9.412], [1.144, 3.826, 9.511], [0.189, 9.284, 10.915], [9.614, 5.577, 7.591], [9.92, 0.158, 11.188], [4.563, 1.896, 11.438], [9.71, 2.184, 9.439], [6.267, 6.156, 8.12], [3.447, 1.822, 15.243], [4.55, 5.86, 6.21], [1.217, 9.144, 12.164], [10.116, 6.56, 5.223], [7.469, 5.895, 5.903], [5.995, 3.833, 6.68], [8.076, 2.392, 7.138], [6.216, 0.574, 9.389], [3.518, 8.31, 11.46], [9.087, 5.544, 6.014], [8.976, 1.335, 10.611], [3.85, 4.76, 8.381], [9.734, 7.965, 11.3], [1.612, 4.91, 11.959], [5.797, 7.42, 10.443], [0.745, 4.939, 10.626], [6.465, 2.39, 7.163], [8.627, 2.346, 11.824], [0.722, 6.363, 9.754], [8.98, 6.51, 11.252], [2.202, 1.853, 19.217], [8.164, 1.413, 19.815], [4.571, 0.486, 21.837], [8.063, 1.748, 23.416], [5.146, 7.045, 13.034], [1.314, 6.602, 19.85], [0.938, 8.326, 16.926], [6.309, 2.899, 23.845], [0.455, 9.295, 15.247], [8.439, 8.501, 19.184], [9.809, 4.334, 22.314], [5.885, 3.67, 16.989], [4.57, 5.736, 21.832], [9.816, 0.458, 23.79], [1.059, 0.492, 21.833], [4.565, 6.996, 23.413], [9.603, 6.886, 19.674], [9.692, 9.767, 20.24], [9.818, 8.149, 23.843], [8.066, 8.464, 22.03], [4.567, 8.463, 22.025], [6.031, 9.187, 20.147], [6.713, 1.321, 15.882], [4.563, 1.748, 23.416], [6.019, 1.697, 20.072], [5.086, 6.738, 19.999], [9.189, 3.993, 14.98], [4.523, 3.741, 15.252], [10.407, 6.831, 15.843], [1.06, 1.749, 23.415], [3.146, 7.237, 20.104], [1.06, 3.216, 22.023], [1.062, 6.999, 23.41], [2.917, 9.979, 20.216], [1.049, 8.442, 18.947], [0.953, 3.411, 19.256], [6.319, 0.458, 23.788], [4.562, 3.21, 22.021], [2.812, 5.706, 23.775], [9.815, 9.586, 22.317], [8.058, 5.742, 21.833], [2.811, 4.329, 22.311], [8.06, 3.215, 22.026], [1.054, 5.739, 21.83], [5.415, 9.1, 16.426], [2.471, 4.434, 20.194], [6.244, 4.804, 20.203], [0.085, 4.832, 16.178], [1.406, 4.871, 14.685], [2.813, 8.146, 23.841], [0.809, 3.096, 17.23], [4.759, 0.18, 19.692], [9.925, 4.388, 20.22], [6.313, 5.707, 23.789], [8.948, 4.966, 17.497], [6.313, 8.148, 23.847], [2.511, 1.744, 17.091], [6.318, 9.582, 22.319], [8.071, 0.491, 21.835], [1.068, 0.042, 19.513], [8.261, 5.262, 19.359], [6.311, 4.333, 22.316], [3.326, 3.77, 17.101], [9.81, 2.9, 23.843], [2.813, 0.457, 23.784], [8.064, 6.996, 23.417], [2.812, 2.898, 23.841], [7.373, 8.003, 14.997], [4.323, 1.23, 18.004], [1.065, 8.466, 22.019], [9.809, 5.708, 23.785], [2.816, 9.582, 22.316], [6.441, 3.787, 14.538], [2.744, 0.809, 13.901], [7.473, 3.81, 12.751], [8.225, 6.329, 12.662], [4.741, 7.756, 15.124], [5.032, 3.411, 18.835], [2.718, 7.443, 16.668], [3.154, 9.486, 13.904], [7.509, 10.021, 16.244], [7.927, 3.013, 16.407], [8.993, 10.027, 14.046], [4.466, 5.715, 18.479], [7.698, 0.027, 18.523], [3.663, 4.457, 13.571], [7.804, 3.112, 18.828], [9.213, 7.832, 14.238], [1.496, 10.49, 17.466], [9.411, 1.024, 16.008], [10.178, 1.73, 19.605], [4.361, 5.702, 15.811], [9.138, 8.653, 17.37], [3.171, 5.73, 17.232], [7.042, 6.988, 19.14]]}, "structure_after_r2SCAN": {"cell_angstrom": [10.5, 10.5, 29.0], "elements": "O O Si O O O O Si Si O O Si O O O Si O O Si Si Si O O Si O O O Si O O Si Si O O O O O Si Si O O O Si Si O O Si O O Si O O O O O O O O O Si O Si Si O O O O Si Si O O Si O Hf O Hf O Hf Hf O O Hf Hf O O O O Hf O O O O O O O Hf O Hf O Hf O Hf O O Hf O O Hf O O O Hf O Hf O O O O O Hf O O O Hf O O O O Hf Hf O Hf Hf Hf O O O Hf O O O O O Hf O Al Ce O Ce Ce O O Ce Ce O O O O O Ce O O O O O Al O", "tags": "01110100010100111001001000001100110001001010111011101010000110101111011111221112112122221122211211111212211122222222111112111212122112122221122211111111111111111111111", "positions_angstrom": [[2.293, 9.936, 7.129], [7.708, 0.468, 9.963], [4.498, 7.092, 11.409], [3.716, 5.775, 10.781], [10.026, 10.475, 7.334], [0.843, 1.062, 14.328], [7.614, 9.796, 6.026], [3.198, 8.731, 6.535], [0.568, 2.601, 8.602], [3.115, 1.247, 12.105], [9.346, 1.275, 5.238], [2.484, 8.437, 12.626], [1.461, 1.271, 8.61], [9.196, 4.045, 5.369], [5.533, 2.588, 12.379], [6.529, 6.263, 9.66], [1.068, 5.489, 17.492], [6.15, 9.936, 8.181], [1.002, 10.329, 8.029], [9.882, 0.318, 14.661], [3.392, 6.002, 7.411], [3.493, 7.612, 7.688], [9.608, 5.098, 11.151], [0.441, 7.893, 5.735], [5.853, 1.203, 6.22], [0.282, 7.858, 7.376], [1.754, 5.787, 7.478], [6.083, 5.442, 6.677], [8.07, 6.585, 9.865], [5.112, 0.616, 10.556], [0.398, 6.431, 8.187], [9.341, 2.633, 6.158], [5.993, 4.796, 10.235], [3.937, 3.049, 10.365], [2.081, 8.043, 5.463], [0.166, 2.857, 7.06], [4.703, 9.292, 6.053], [4.336, 4.526, 9.938], [6.062, 10.117, 6.565], [10.09, 9.16, 5.153], [2.314, 6.929, 13.252], [6.029, 2.026, 8.68], [2.294, 5.244, 13.315], [9.2, 10.286, 5.929], [0.783, 9.392, 9.392], [1.084, 3.847, 9.511], [0.135, 9.343, 10.875], [9.614, 5.577, 7.591], [9.925, 0.243, 11.179], [4.426, 1.866, 11.413], [9.688, 2.193, 9.4], [6.267, 6.156, 8.12], [3.327, 1.64, 14.8], [4.55, 5.86, 6.21], [1.183, 9.204, 12.094], [10.116, 6.56, 5.223], [7.469, 5.895, 5.903], [5.995, 3.833, 6.68], [8.076, 2.392, 7.138], [6.212, 0.57, 9.382], [3.458, 8.329, 11.349], [9.087, 5.544, 6.014], [8.93, 1.351, 10.55], [3.85, 4.76, 8.381], [9.672, 8.045, 11.245], [1.452, 4.847, 11.973], [5.692, 7.435, 10.365], [0.643, 4.949, 10.616], [6.465, 2.39, 7.163], [8.434, 2.377, 11.688], [0.687, 6.379, 9.762], [8.913, 6.606, 11.232], [1.787, 1.678, 18.507], [7.798, 1.333, 19.274], [4.211, 0.304, 21.16], [7.703, 1.565, 22.739], [4.999, 6.89, 12.907], [0.737, 6.523, 19.226], [0.914, 8.279, 16.351], [5.949, 2.716, 23.168], [-0.01, 9.293, 14.852], [7.764, 8.484, 18.476], [9.449, 4.151, 21.637], [5.609, 3.635, 16.756], [4.21, 5.553, 21.155], [9.456, 0.275, 23.114], [0.699, 0.309, 21.156], [4.205, 6.813, 22.736], [9.051, 6.924, 18.999], [9.239, 9.647, 19.519], [9.458, 7.966, 23.166], [7.706, 8.281, 21.353], [4.207, 8.28, 21.348], [5.861, 9.098, 19.508], [6.118, 1.808, 15.155], [4.203, 1.566, 22.739], [5.641, 1.536, 19.422], [4.565, 6.55, 19.358], [9.06, 3.954, 14.468], [4.589, 3.394, 14.866], [10.139, 6.887, 15.46], [0.7, 1.566, 22.738], [2.614, 7.046, 19.552], [0.7, 3.033, 21.347], [0.702, 6.816, 22.733], [2.598, 9.821, 19.508], [0.595, 8.327, 18.29], [0.578, 3.242, 18.717], [5.959, 0.275, 23.111], [4.202, 3.027, 21.344], [2.452, 5.524, 23.099], [9.455, 9.403, 21.64], [7.698, 5.559, 21.156], [2.451, 4.146, 21.634], [7.7, 3.032, 21.349], [0.694, 5.556, 21.153], [5.068, 9.102, 16.567], [2.283, 4.051, 19.554], [5.849, 4.617, 19.579], [-0.215, 4.867, 15.758], [1.524, 5.02, 14.74], [2.453, 7.963, 23.165], [0.375, 3.054, 16.7], [4.459, -0.03, 18.892], [9.656, 4.46, 19.558], [5.953, 5.524, 23.112], [8.557, 5.026, 16.921], [5.953, 7.965, 23.17], [2.036, 1.667, 16.384], [5.958, 9.399, 21.642], [7.711, 0.308, 21.158], [0.698, -0.082, 18.908], [7.814, 5.234, 18.823], [5.951, 4.15, 21.639], [3.002, 3.57, 16.472], [9.45, 2.717, 23.166], [2.453, 0.274, 23.107], [7.704, 6.813, 22.74], [2.452, 2.715, 23.164], [6.567, 8.516, 14.395], [3.917, 1.154, 17.392], [0.705, 8.283, 21.342], [9.449, 5.525, 23.109], [2.456, 9.399, 21.64], [6.424, 4.266, 14.352], [2.499, 0.681, 13.597], [7.338, 3.92, 12.589], [8.076, 6.445, 12.591], [4.583, 7.585, 14.999], [4.371, 3.258, 18.418], [2.58, 7.299, 16.184], [3.002, 9.417, 13.827], [6.724, 10.335, 15.705], [7.683, 3.116, 16.072], [8.61, 10.233, 13.763], [3.926, 5.51, 17.922], [7.261, 0.099, 17.871], [3.553, 4.252, 13.328], [7.687, 3.079, 18.346], [8.624, 8.018, 14.256], [1.195, 10.313, 16.877], [8.983, 1.107, 15.77], [9.838, 1.619, 19.121], [4.243, 5.53, 15.38], [8.136, 8.57, 16.511], [2.778, 5.432, 16.507], [6.501, 6.831, 18.494]]}, "run_times": ["melt and quench of 2 cells with the learned potential PET-MAD, 64 runs (167 atoms): 2,063 to 5,557 s each on 4 vCPUs (AMD EPYC, Intel Xeon).", "r²SCAN relaxation, 128 runs (167 atoms): 404 to 10,695 s each on 16 vCPUs (AMD EPYC, Intel Xeon).", "HSE06 single point, 3 runs (167 atoms): 471 to 1,102 s each on 16 vCPUs (AMD EPYC, Intel Xeon)."]}